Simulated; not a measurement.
{"formula": "OsPS", "space_group": "P2_1/c", "property": "spin–orbit splittings at the band edges", "method": {"name": "r²SCAN with spin–orbit coupling", "program": "dft", "known_error": "In our tests on 11 semiconductors with no atom heavier than tellurium, r²SCAN's split-off energies were typically 5% under the measured ones (in Carrier and Wei, arXiv:cond-mat/0403409), while its gaps are usually too narrow, and its spin splittings have had only one test against measurement (Sakano et al., arXiv:1205.3005)."}, "notes": ["The bands, and so the gap, were made self-consistent with spin–orbit coupling, with no atom moved.", "The crystal has an inversion, which with time reversal keeps every level twofold, so no band's spins are split.", "Coordinates of k are in the reciprocal axes of the conventional cell."], "caution": "The crystal's structure or ground state is in some doubt; see the notes after the results.", "structure": {"cell": {"a": 5.775, "b": 5.779, "c": 5.84, "beta": 110.77}, "sites": [["Os", "4e", 0.2267, 0.0027, 0.2078], ["P", "4e", 0.3496, 0.1229, 0.626], ["S", "4e", 0.1632, 0.6225, 0.309]], "relaxed_in": "r²SCAN", "starting_structure": "a calculated one from the Materials Project"}, "values": {"r²SCAN_gap_without_the_coupling_eV": 1.07, "r²SCAN_gap_with_the_coupling_eV": 0.97, "valence_top_at": "zone-boundary point k = (0, 0.5, 0.5)", "conduction_bottom_at": "Γ", "valence_spin_splitting_meV": 0, "valence_spin_splitting_coefficient_α_eV_Å": 0, "conduction_spin_splitting_meV": 0, "conduction_spin_splitting_coefficient_α_eV_Å": 0}, "ground_state": {"method": "r²SCAN", "program": "dft", "energy_above_hull_meV_per_atom": 74, "magnetic_order": "none"}, "notes_on_the_results": {"notes": ["Without the coupling, neither edge is a threefold level that lies clear of the other bands, so no split-off energy is given.", "The remaining notes are on the crystal's structure and ground state.", "The crystal lies 74 meV per atom above another structure of this formula, one from our own calculations in space group P2_1/c too but with its atoms arranged differently.", "At its size, the gap in r²SCAN is typically 20 to 40% too narrow, by our tests, and can be under half the real one."]}, "run_times": {"this_property": ["r²SCAN+SOC single point with band energies (12 atoms, 48 k-points, with a search for the band edges over many further k-points): 11 s on 16 vCPUs (AMD EPYC)."]}}